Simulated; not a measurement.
{"series": "Knocking F, kicked with any ligands of its own, off bare TiN(100), along the normal, after a modification (N replaced by 3 F)", "what_changes": "the coverage, and with it the site", "about": "These values are gathered from the members' own records, and the series may have further members that aren't given here. A pair of members is compared in the methods that have both. The methods disagree on it if two put it in opposite orders, each by more than any stated margin, and it's otherwise too close to tell if one is within that margin. Signs are counted likewise. A percentage is null where the mean size is within the margin. Agreement between methods doesn't show that they're right.", "quantities": [{"quantity": "the least kick that takes it off, in eV", "methods_and_checks": ["Molecular dynamics in r²SCAN in VASP, on few k-points, with each threshold found to within 3%. Where surfaces are compared, each has one site, chosen for its few bonds to the host, and beside a foreign atom if any is. It needn't be the easiest site. A group's atoms all get the same velocity, and the threshold for a recoil of just one of them could be quite different. A sample was searched again in other functionals. Three thresholds in r²SCAN were checked against electron-beam damage. A threshold's largest part is the energy to free an atom, which was checked by 24 elements' cohesive energies, without zero-point or spin–orbit terms. In r²SCAN those are a mean of 0.36 eV (6%) off, and the differences between elements 0.51 eV (25%), of which 94% have the right sign. The three thresholds meet the marks that were set beforehand, and those differences miss theirs, of 20%. Neither check has a surface of this sort, so it's unchecked."], "members": [{"member": "1 in the cell, or 1.4 per nm²: F from atom 63, with 1 bond to Ti", "note": "Its own record lists doubts.", "r²SCAN": 6.23}, {"member": "2 in the cell, or 2.8 per nm²: F from atom 67, with 2 bonds to Ti", "note": "After a weaker kick it comes back while moving fast sideways, and might then bounce off. Its own record lists doubts.", "r²SCAN": 9.34}, {"member": "4 in the cell, or 5.6 per nm²: F from atom 65, with 1 bond to Ti", "note": "After a weaker kick it comes back while moving fast sideways, and might then bounce off. Its own record lists doubts.", "r²SCAN": 8.16}, {"member": "6 in the cell, or 8.4 per nm²: F from atom 56, with 1 bond to Ti", "note": "Its own record lists doubts.", "r²SCAN": 7.39}]}, {"quantity": "the frozen removal energy, in eV", "methods_and_checks": ["In VASP, on few k-points. The energy to take the kicked atoms far away with every atom frozen, theirs and the slab's, as single points on the r²SCAN structure. The slab and the free atoms are each neutral, and each the lowest that a few starting spins led to. The other methods start from r²SCAN's electronic states, and only rVV10 has long-range dispersion. Nothing relaxes, so it's more than a desorption energy. It can't be measured."], "members": [{"member": "1 in the cell, or 1.4 per nm²: F from atom 63, with 1 bond to Ti", "note": "Its own record lists doubts.", "r²SCAN": 6.11, "r²SCAN+rVV10": 6.16, "PBEsol": 6.25, "RPBE": 5.73}, {"member": "2 in the cell, or 2.8 per nm²: F from atom 67, with 2 bonds to Ti", "note": "Its own record lists doubts.", "r²SCAN": 6.75, "r²SCAN+rVV10": 6.82, "PBEsol": 7.06, "RPBE": 6.36}, {"member": "4 in the cell, or 5.6 per nm²: F from atom 65, with 1 bond to Ti", "note": "Its own record lists doubts.", "r²SCAN": 6.2, "r²SCAN+rVV10": 6.27, "PBEsol": 6.49, "RPBE": 5.95}, {"member": "6 in the cell, or 8.4 per nm²: F from atom 56, with 1 bond to Ti", "note": "Its own record lists doubts.", "r²SCAN": 6.29, "r²SCAN+rVV10": 6.33, "PBEsol": 6.75, "RPBE": 6.18}], "agreement": {"margin": 0.1, "all methods": {"on_each_member's_sign": {"agree": 4, "disagree": 0}, "on_each_pair's_order": {"agree": 4, "disagree": 0, "too_close_to_tell": 2}}, "r²SCAN+rVV10 against r²SCAN": {"on_each_member's_sign": {"agree": 4, "disagree": 0}, "on_each_pair's_order": {"agree": 4, "disagree": 0, "too_close_to_tell": 2}, "mean_difference": 0.0575, "mean_absolute_difference_as_percent_of_the_mean_size": 0.9, "mean_absolute_difference_in_changes_between_members_as_percent_of_their_mean_size": 5.5}, "PBEsol against r²SCAN": {"on_each_member's_sign": {"agree": 4, "disagree": 0}, "on_each_pair's_order": {"agree": 4, "disagree": 0, "too_close_to_tell": 2}, "mean_difference": 0.3, "mean_absolute_difference_as_percent_of_the_mean_size": 4.7, "mean_absolute_difference_in_changes_between_members_as_percent_of_their_mean_size": 48.8}, "RPBE against r²SCAN": {"on_each_member's_sign": {"agree": 4, "disagree": 0}, "on_each_pair's_order": {"agree": 4, "disagree": 0, "too_close_to_tell": 2}, "mean_difference": -0.282, "mean_absolute_difference_as_percent_of_the_mean_size": 4.5, "mean_absolute_difference_in_changes_between_members_as_percent_of_their_mean_size": 48.3}}}]}